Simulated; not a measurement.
{"formula": "BaYNiS3", "space_group": "Cmcm", "property": "magnetic ground state among collinear orders", "method": {"name": "r²SCAN", "program": "dft", "known_error": "On metals of V to Ni other than oxides and halides in our tests, it told rightly whether a magnet has a net moment or is an antiferromagnet in 82 of 96, made strong magnets' net moments 14% too large on average, and gave moments to 13 of 22 that have no magnetic order. Its competing phases and elements may have used any of our builds. Put on one zero, their energies agreed within 0.13 meV per atom in nine of ten, but about one magnetic run in fifty ended in another state."}, "notes": ["The moments are spins alone, and a site's is that within a sphere whose radius is about 0.4 of its atom's shortest bond.", "A label such as S1 counts that element's sites, in the structure's order.", "Plain r²SCAN's moments in the antiferromagnetic metals that we tested were about right where the measured ones are large, but 1 to 2 μB too high where those are about 2 μB or less. Plain r²SCAN also gives moments, small or large, to many metals that have no magnetic order.", "Without a U, r²SCAN can turn an insulating sulfide or selenide with moments into a metal, as r²SCAN did GaV₄S₈ in our tests, though most such metals had no gap in HSE06 either."], "caution": "Some of these results are doubtful; see the notes after them.", "values": {"magnetic_order": "antiferromagnetic", "kind_of_order_is_decided_in_this_method": false, "net_moment_μB_per_formula_unit": 0.0, "site_moments_μB": {"Ni": [0.87, -0.87], "S1": [0.04, -0.04], "S2": [0.03, -0.03]}, "list_of_orders_from_another_structure_or_filling": [{"order": "the ground state's order (spins opposed in none of the Ni–Ni pairs at 3.99 Å, half at 5.13 Å and none at 7.07 Å)", "energy_meV_per_magnetic_atom": -11.7}, {"order": "spins opposed in none of the Ni–Ni pairs at 3.99 Å, half at 5.13 Å and all at 7.07 Å", "energy_meV_per_magnetic_atom": -10.4}, {"order": "parallel spins", "energy_meV_per_magnetic_atom": 0}, {"order": "spins opposed in none of the Ni–Ni pairs at 3.99 Å, none at 5.13 Å and all at 7.07 Å", "energy_meV_per_magnetic_atom": 1.2}, {"order": "spins opposed in all of the Ni–Ni pairs at 3.99 Å, half at 5.13 Å and half at 7.07 Å", "energy_meV_per_magnetic_atom": 38}]}, "structure": {"cell": {"a": 3.99, "b": 13.489, "c": 10.219}, "sites": [["Ba", "4c", 0, 0.2569, 0.25], ["Y", "4a", 0, 0, 0], ["Ni", "4c", 0, 0.5287, 0.25], ["S", "4c", 0, 0.9365, 0.25], ["S", "8f", 0, 0.3694, 0.5679]], "relaxed_in": "r²SCAN", "starting_structure": "a calculated one from the Alexandria database"}, "ground_state": {"method": "r²SCAN", "program": "dft", "energy_above_hull_meV_per_atom": 36}, "notes_on_the_results": {"notes": ["By their coarse meshes of k-points, the list's energies can be several meV off.", "The runs in the list of orders had another structure, spin state or filling of the orbitals than the ground state, so their energies don't measure the coupling of its spins.", "The magnetic order is undecided, since the lowest states are too close to rank with confidence. One of them has a net moment of 1.0 μB per formula unit, and the values are for another. Spins are parallel out to 3.99 Å, and opposed in half of the Ni–Ni pairs at 5.17 Å and in half at 6.53 Å. The spins form (001) layers 5.1 Å apart, two up and two down.", "This is the lowest state found from ten collinear starts. The list's distances and energies, per Ni, are from rougher runs with fewer k-points, on the structure to which parallel spins first relaxed. With the two compared states relaxed and with the full k-points, this state lies 1.1 meV per Ni below parallel spins. The list leaves out further states, from +48 up.", "Parallel spins gain 24 meV per Ni by a distortion that changes the crystal's symmetry, to which an opposed order led, and the comparison allows for that.", "In its magnetic order, a distortion strains the crystal by up to 0.7% and shifts atoms by up to 0.05 Å, which is averaged out in the structure that is given."]}}